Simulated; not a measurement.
{"formula": "FePS3", "space_group": "C2/m", "property": "the electronic and static permittivities, Born charges and optical vibrations at Γ", "method": {"name": "the dielectric response, starting from the crystal as relaxed in PBE0", "program": "our DFT code", "as_run": ["Our DFT code calculated the response to a field and the vibrations at Γ by perturbation theory in PBE0, for the relaxed crystal, in its magnetic order and averaged over that order's domains. The force constants come from a coarser k-mesh than usual, on which soft polar vibrations come out too soft."], "in_general": "Perturbation theory gives the electronic permittivity and, except in most magnets, the Born charges. Where it can't take the ground state's functional, another stands in. Harmonic vibrations give the ions' part. Against measurements, r²SCAN's electronic permittivity was typically 5% off (HSE06's 2%), at worst 31% high or 66% low, and the top frequency 3%. Across 120 crystals, r²SCAN's static permittivity was typically 4% off below 20, and 21% above. Our DFT code gives the electrons' response and force constants. A repeat uses VASP. Our own scripts take slopes where runs give only forces or Berry phases, impose symmetry and sum rules, find the modes, and apply Gonze and Lee's formulas."}, "caution": "Some of these results are doubtful; see the notes after them.", "structure": {"cell": {"a": 5.962, "b": 10.355, "c": 7.552, "beta": 105.51}, "sites": [["Fe", "4g", 0, 0.1696, 0], ["P", "4i", 0.4508, 0, 0.8506], ["S", "4i", 0.243, 0, 0.2173], ["S", "8j", 0.2377, 0.3356, 0.2194]], "relaxed_in": "PBE0", "starting_structure": "a measured one from the Crystallography Open Database"}, "values": {"electronic_permittivity": null, "static_permittivity": null, "refractive_index": null, "birefringence": null, "lowest_optical_vibration_at_Γ_in_cm⁻¹": null, "highest_vibration_at_Γ_without_the_longitudinal_shift_in_cm⁻¹": null, "highest_vibration_at_Γ_with_the_longitudinal_shift_in_cm⁻¹": null}, "notes_on_the_results": {"notes": ["Our DFT code calculated the response to a field and the vibrations at Γ by perturbation theory in PBE0, for the relaxed crystal, in its magnetic order and averaged over that order's domains. The force constants come from a coarser k-mesh than usual, on which soft polar vibrations come out too soft.", "This tool's values are printed only as calculated, and are too unsure to count as results. The response to a field didn't converge with the k-points of our usual mesh, and a run on a finer one gave no result. It has a soft vibration that may be polar, which may need a finer k-mesh than is used for a cell of this size.", "Electronic permittivity ε∞, with the ions held: 5.77 along b, and from 3.06 to 5.77 in the plane of a and c, with a mean of 4.87. Well below the gap and above the vibrations, the mean gives a refractive index of 2.206, and the birefringence is 0.653. Light that passes straight through the layers has indices of 2.402 and 2.402, which differ by 0.000.", "Born charges in e, as means over directions: Fe +1.91 (principal values +0.85, +2.39 and +2.48), P +2.12 (principal values +0.53, +2.91 and +2.91), S1 −1.34 (principal values −2.20, −1.32 and −0.49), S2 −1.34 (principal values −2.21, −1.38 and −0.44).", "The static permittivity is too unsure to count as a result. It rests on a soft polar vibration, at about 53 cm⁻¹, which may need a finer k-mesh than this calculation has. As calculated, the static permittivity would be 31.9 along b, and from 3.27 to 11.0 in the plane of a and c, with a mean of 15.4. The polar vibrations' mean frequency, weighted by what each adds and taken over inverse squares, is only roughly 59 cm⁻¹.", "Optical vibrations at Γ, without the longitudinal shift, run from 53 to 598 cm⁻¹, and number 27. The lowest one's kinetic energy is 69% Fe and 24% S, and the highest one's 83% P and 17% S. With the field that a long polar wave brings, the highest frequency in any direction is 618 cm⁻¹, and that vibration's kinetic energy is 60% P and 39% S."], "on_the_method": {"caveats": ["This tool's values are printed only as calculated, and are too unsure to count as results. The response to a field didn't converge with the k-points of our usual mesh, and a run on a finer one gave no result. It has a soft vibration that may be polar, which may need a finer k-mesh than is used for a cell of this size.", "The static permittivity is too unsure to count as a result. It rests on a soft polar vibration, at about 53 cm⁻¹, which may need a finer k-mesh than this calculation has."]}}, "run_times": {"this_calculation": ["Our DFT code, PBE0 DFPT Γ-point phonons with their ground state (20 atoms, 12 k-points, spin-polarised): 6.6 h on 32 vCPUs (AMD EPYC).", "Our DFT code, PBE0 single point (20 atoms, 24 k-points, spin-polarised): 51 s on 16 vCPUs (AMD EPYC).", "Our DFT code, PBE0 DFPT permittivity and Born charges with their ground state (20 atoms, 24 k-points, spin-polarised): 47 min on 32 vCPUs (AMD EPYC).", "Our DFT code, PBE0 DFPT permittivity and Born charges with their ground state, unfinished (20 atoms, 72 k-points, spin-polarised): 19 h on 32 vCPUs (Intel Xeon).", "Together these used 853 vCPU-hours."]}}